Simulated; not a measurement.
{"material": "amorphous Hf₈₅Si₁₅ oxynitride with 22% N", "nominal_atomic_percent": {"Hf": 30.34, "N": 14.15, "O": 50.16, "Si": 5.35}, "how_its_cells_were_made": "The learned potential PET-MAD-S 1.6 cooled 6 melts of about 99 atoms (starting temperature 4300 to 4500 K) at 95 to 290 K/ps, with its pressure corrected to DFT's, to 45% of their starting temperature, and then to 300 K in a few ps. VASP, in r²SCAN+rVV10 without spin, then relaxed each glass's atoms and volume at 0 K. Springs kept the hot anions from pairing. So fast a quench leaves more disorder than a real glass has, and the composition may really crystallise or unmix.", "cell": "Number 1 of 6. One cell's values scatter about the glass's.", "atoms_in_the_cell": {"Hf": 30, "N": 14, "O": 49, "Si": 5}, "structure": {"method": "A learned potential's quench, last relaxed in r²SCAN+rVV10 by our DFT code.", "cubic_cell_side_angstrom": 10.886, "positions_angstrom": {"Hf": [[4.21, 4.37, 5.13], [0.18, 7.94, 6.13], [3.66, 7.44, 6.54], [1.78, 4.59, 7.45], [2.07, 8.63, 1.51], [9.93, 6.35, 0.79], [10.09, 2.14, 8.3], [5.28, 7.71, 3.39], [7.55, 8.78, 1.18], [2.79, 9.76, 4.52], [9.26, 3.7, 3.65], [2.84, 3.18, 1.43], [8.06, 0.46, 4.08], [7.74, 1.03, 1.09], [6.74, 2.46, 6.4], [7.01, 7.67, 8.83], [1.57, 0.55, 10.59], [10.1, 3.16, 0.58], [2.29, 10.29, 7.72], [10.04, 5.98, 8.51], [10.66, 0.14, 2.36], [5.57, 10.01, 6.87], [4.37, 1.66, 9.12], [7.65, 3.98, 9.45], [7.4, 0.67, 9.05], [9.9, 9.44, 9.55], [4.66, 4.85, 8.41], [2.06, 5.83, 10.88], [4.17, 8.6, 9.69], [4.62, 0.13, 1.2]], "N": [[5.94, 0.76, 10.69], [8.59, 10.3, 2.31], [9.3, 4.85, 10.4], [5.27, 7.81, 7.84], [8.17, 2.75, 7.85], [0.53, 6.13, 6.93], [3.12, 9.96, 0.27], [3.57, 5.49, 6.66], [0.99, 10.02, 6.1], [3.51, 7.31, 0.31], [8.36, 2.28, 10.46], [5.89, 1.11, 7.67], [3.83, 4.78, 0.83], [9.28, 2.04, 2.25]], "O": [[0.32, 6.67, 9.97], [4.18, 0.15, 3.52], [4.68, 5.96, 4.14], [3.63, 10.63, 6.21], [9.85, 8.11, 7.95], [3.48, 3.28, 8.26], [1.52, 1.26, 4.51], [9.74, 7.69, 4.7], [2.34, 1.11, 8.72], [2.74, 5.53, 9.03], [2.35, 3.39, 5.88], [7.95, 5.87, 8.31], [5.73, 4.17, 6.63], [8.76, 7.8, 10.51], [7.22, 9.6, 8.15], [0.14, 3.53, 4.42], [8.76, 7.32, 2.21], [1.18, 4.08, 0.58], [9.9, 4.72, 2.04], [5.14, 2.46, 4.8], [8.38, 5.45, 4.16], [2.67, 3.54, 3.48], [3.3, 1.73, 0.05], [8.26, 10.31, 10.68], [4.29, 10.36, 8.65], [2.11, 7.92, 5.29], [4.47, 2.14, 2.16], [9.38, 0.22, 8.53], [3.41, 8.47, 2.96], [8.08, 2.41, 4.82], [7.16, 7.88, 4.07], [4.72, 8.66, 5.21], [0.11, 1.88, 10.1], [0.86, 10.0, 9.18], [0.06, 4.01, 8.36], [1.13, 1.47, 1.57], [0.19, 9.92, 0.66], [2.69, 8.32, 8.12], [0.94, 6.94, 1.46], [5.67, 5.94, 9.98], [5.73, 3.35, 9.39], [5.88, 6.71, 1.66], [6.53, 1.17, 2.87], [1.28, 9.82, 3.07], [5.82, 9.46, 1.97], [0.02, 1.69, 6.58], [10.05, 0.25, 4.46], [6.81, 10.85, 5.47], [6.11, 8.52, 10.41]], "Si": [[4.82, 6.14, 0.56], [8.52, 7.03, 3.85], [5.05, 1.51, 3.52], [0.37, 0.56, 5.52], [1.61, 2.91, 4.53]]}}, "density": {"method": "The volume that VASP's r²SCAN+rVV10 gave after the learned potential's quench.", "known_error": "It was 4% from the measured density (root mean square) in 45 oxide glasses and dense films.", "g_per_cm3": 8.34}, "thermal_conductivity": {"method": "Calculated by the harmonic theory of Allen and Feldman, in r²SCAN+rVV10 without spin, by our plane-wave PAW DFT code. That relaxed the cell's atoms again at its volume, to 0.003 eV/Å, and found its force constants by perturbation theory, at 500 eV and Γ. They were interpolated to 4×4×4 wavevectors, with the long-ranged forces of the Born charges. A mode's diffusivity sums its couplings to the others by the heat flux, and we gave that sum's delta function a Gaussian's standard deviation of 1.2 meV, which is four spacings of the lower half of the modes. The modes have Bose–Einstein statistics, and the structure is frozen at every temperature. Anharmonicity, the long free paths of sound waves, any electrons' heat and a film's interfaces are left out.", "known_error": "It usually reads low, and it failed its check on films. For about 55 bulk oxide glasses at room temperature, it gave a median 0.8 of the measured value, and 0.65 to 1.1 for eight in ten. About a quarter of those were measured as diffusivities, which we multiplied by our own heat capacities. For 19 oxide and nitride films the median was 0.8 too, but that range was 0.5 to 1.6, and it predicted the changes between one laboratory's films no better than assuming none. In–Zn and In–Ga–Zn oxides read 0.45 to 0.75, and no oxide of Hf or Zr could be checked. Other temperatures are nearly unchecked, and the cold values can be much lower still, as Si₃N₄'s was at 100 K.", "at_300_k_w_per_m_k": 0.707, "along_x_y_and_z_at_300_k_w_per_m_k": [0.72, 0.701, 0.701], "by_temperature_w_per_m_k": {"100 K": 0.359, "150 K": 0.485, "200 K": 0.582, "250 K": 0.654, "300 K": 0.707, "400 K": 0.776, "500 K": 0.815, "600 K": 0.839}}, "dielectric_response": {"method": "Perturbation theory in r²SCAN+rVV10 by our DFT code, on a shifted 2×2×2 mesh, with the ions' part from the harmonic modes at Γ. One soft mode can dominate that part in a cell.", "known_error": "These weren't themselves checked against measurements. In 356 oxide cells both constants were a median 2% above those of a method in VASP, whose static constant erred by about 25% against measured oxides. That one was 1.6 to 1.8 times too high for five of nine films with much La or Zr, and only 0.4 to 0.6 of the four highest measured constants, those of Nb₂O₅, SrTa₂O₆, LaLuO₃ and a bismuth borate.", "electronic_dielectric_constant": 4.48, "static_dielectric_constant": 17.6, "mean_born_charges_e": {"Hf": 4.76, "N": -3.02, "O": -2.43, "Si": 3.74}}, "notes_on_the_results": {"remarks": ["1 of the 6 melts showed Bragg peaks at first, and ended amorphous only when cooled again, faster."]}, "run_times": ["r²SCAN+rVV10 relaxation, perturbation theory with a field and Allen–Feldman sums in our DFT code (98 atoms): 815 s on 16 vCPUs (AMD EPYC)."]}